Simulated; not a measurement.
{"step": "WOF4* + Si* → WOF3* + SiF*", "covered_by": "Si*, 18 in the cell, or 14.5 a nm²", "face": "tetragonal WSi₂(112)", "about": "Part of a network of reactions for the thermal atomic layer deposition of WSi2 on itself. The slab was cut from the crystal at rev-vdW-DF2's lattice (a = 3.226, c = 7.858 Å), and is 8.4 Å thick, with its lowest 57% of atoms held and Si outermost. In rev-vdW-DF2 it had the lowest surface energy of 19 endings of 9 low-index faces that aren't polar, each in its smallest cell, at chemical potentials midway between those of the film's equilibria with its two neighbouring solids. In rev-vdW-DF2's tests of this slab with Cl, CO and an adatom, a finer k-mesh than the energies' moved an energy of adsorption by up to 0.005 eV (0.3%), a wider cell (where the site was the same) by 0.04 eV (2.4%), and more held layers by 0.09 eV (5.5%), where the percentages are of those energies' mean size. Its outer atoms shift off their symmetric places, in patterns that lie within 0.02 eV a cell of one another. The film is taken to be this form of the crystal, though it may grow in another, or be amorphous.", "method": "Plane-wave PAW DFT in our DFT code. rev-vdW-DF2 made the structures and vibrations, from starts that learned potentials proposed, and r²SCAN+rVV10, optB88-vdW and RPBE are single points on those structures. optB88-vdW is close kin to rev-vdW-DF2, so their agreement shows little. RPBE has no dispersion, so it binds large fragments too weakly, to the slab and to each other. A star marks what is adsorbed. Energies are electronic, with no zero-point energy unless they say so. PET-MAD ran with D3 dispersion. The slab is W24Si60, with its lowest 48 atoms held, in a cell of 1.24 nm² by 30 Å, with a dipole correction. Its k-mesh is 2×2 shifted for structures and 3×3 for energies, which are extrapolated from a Gaussian smearing of 0.2 eV. Each energy had a search for lower electronic states. rev-vdW-DF2's also tested for a magnet, and the other methods have spin only where it found one. In a bond or a structure the slab's atoms are marked (s) and the layer's (l), and z is from the slab's highest atom under the layer alone. Atoms count as bonded within 1.22 times the sum of their covalent radii plus 0.1 Å, and hollows of different stacking aren't told apart. Wavenumbers are with the slab held still, so by the reduced mass the stretch of a bond to one of its atoms is too low, by up to about half where that atom is much the lighter. The layer is held still too, so the stretch of a heavy atom's bond to one of its light atoms can be several times too low. The layer serves as the surface. Its atoms stay near their places in the lowest arrangement found in which all touch the slab, and none of the slab's moves by over about 1.8 Å. Each energy is taken against that layer alone. Whatever the equation names is added to the whole layer. Whether such a layer would form, or last at a process's temperature, isn't tested here. Each reactant and product is at its lowest found, in a cell of its own with the whole layer. But WOF4* was sought by landing the free molecule, so a lower form may lie behind a barrier. A path may pass through such a form, and the values still count from the given one.", "the_layer_alone_in_rev-vdW-DF2": {"copies_by_their_bonds": {"Si to 1 Si": 7, "Si to 2 Si and 1 W": 6, "Si to 2 Si": 2, "Si to 1 Si and 1 W": 1, "Si to 3 Si and 1 W": 1, "Si to 3 Si": 1}, "contacts_of_bonding_length_between_copies": {"Si–Si": 27}, "it_rebuilds_the_face": "It moves atoms of the slab by up to about 1.4 Å."}, "search": "The learned potential PET-MAD began 18 scans and 40 guesses with the bonds half made, and refined the lowest. Another search began from a low pose of WOF4* that DFT had relaxed. DFT tried only the lowest few paths, and a lower one may exist. Moves between sites are taken to be faster than the step.", "known_errors": ["Against 15 barriers of small molecules on Ru, Rh, Ir and NiAl, derived from measurements (three are those of functionals that match molecular beams, one of them RPBE), the mean absolute error was 0.41 eV (46% of the mean size) in rev-vdW-DF2, 0.50 (55%) in r²SCAN+rVV10, 0.35 (39%) in optB88-vdW and 0.16 (18%) in RPBE. On average rev-vdW-DF2 put the 7 from the gas 0.56 eV (77%) too low, the 5 splittings on the surface 0.29 eV (31%) too low and the 3 recombinations 0.28 eV (22%) too high. In rev-vdW-DF2, 29 differences between them of over 0.2 eV (0.87 on average) were 58% off, and 86% had the right sign. So rev-vdW-DF2 missed our pass mark (0.2 eV and 25%, with differences under 50% off and 85% right in sign). RPBE met it. Trends between faces are barely tested. No measured case had a halogen, a precursor or a large ligand, or was on Mo or a silicide.", "In all 26 whole reactions that were checked against tabulated enthalpies (of metal halides, carbonyls and RuO₄), all four methods put the way from the gaseous precursor to the film too far uphill, by a mean 1.6 to 1.9 eV a molecule (47% to 57% of the mean size). Their spread doesn't show this error, and how it's shared among the steps is unknown.", "That check is of clean faces. Among spectators only two values were checked, water's binding among O on Ru and CO's barrier to burning among O on Rh (with 0.44 of a layer, against the measured 0.5), and the mean absolute error was 0.18 eV (20% of the mean size) in rev-vdW-DF2, 0.33 (37%) in r²SCAN+rVV10, 0.18 (21%) in optB88-vdW and 0.27 (30%) in RPBE. These are too few for a pass.", "A lower arrangement may exist. A fragment that is no step's reactant has seldom had such a start.", "Of 161 random states and tops on covered faces, a search twice as long from another seed found one lower by over 0.1 eV for 29 (18%), by 1.12 eV at most, and only a higher one for 25. It found one for 1 of the 2 that had none.", "In 14 random cases with no spin in the narrower cells, VASP's r²SCAN+rVV10 gave the saddles' heights over their two ends within 0.008 eV of this program's on average (1.0% of their mean size), and 0.04 eV at worst."], "outcome": "The top is a saddle that was converged on DFT's forces, with a negative curvature along its mode. DFT relaxations from its two sides gave the structures before and after it. Those could stop at 0.05 eV/Å, so either may be a shelf and no true minimum.", "top_above_the_reactants_eV": {"covered": {"rev-vdW-DF2": 0.98, "r²SCAN+rVV10": 1.1, "optB88-vdW": 1.05, "RPBE": 0.95, "range": "0.15 eV, 15% of their mean size (0.12 eV without RPBE)"}, "clean": {"rev-vdW-DF2": 0.39, "r²SCAN+rVV10": 0.46, "optB88-vdW": 0.36, "RPBE": 0.57}}, "rise_of_the_top_from_the_clean_face_eV": {"rev-vdW-DF2": 0.48, "r²SCAN+rVV10": 0.35, "optB88-vdW": 0.45, "RPBE": 0.37, "range": "0.13 eV, 32% of their mean size (0.13 eV without RPBE)", "signs": "agree"}, "rates": {"about": "By transition-state theory, at kT/h over the highest in free energy of the top and the two sides, with no tunnelling, diffusion or count of equivalent paths. Where two fragments meet, a constant is per site, and is to be multiplied by both coverages. The adsorbate's atoms vibrate harmonically on a rigid slab, with imaginary modes and those under 50 cm⁻¹ raised to that, which understates the entropy of what is loosely bound. They leave out the layer's own vibrations and the entropy of its arrangements. The products apart have no energy here, so no rise to them is counted.", "°C": [200, 300, 400], "forward": {"rev-vdW-DF2_zero_point_change_to_the_top_eV": -0.03, "rev-vdW-DF2_prefactor_over_the_top_at_300_°C_per_s": "4.4e+12", "log10_rate_constant_per_s": {"rev-vdW-DF2": [2.5, 4.3, 5.6], "r²SCAN+rVV10": [1.2, 3.3, 4.7], "optB88-vdW": [1.8, 3.7, 5.1], "RPBE": [2.8, 4.5, 5.8], "range": [1.6, 1.2, 1.1], "range_without_RPBE": [1.3, 1.0, 0.9]}}}, "in_rev-vdW-DF2": {"apart": {"WOF4*": "W to 1 Si", "Si*": "Si to 3 Si"}, "along_the_path": {"before": {"eV_against_the_top_on_the_structures_mesh": -0.52, "parting_W1–F2_Å": 1.87, "forming_F2–Si7_Å": 3.45, "bonded": "W to 1 Si; Si to 4 Si"}, "top": {"eV_against_the_top_on_the_structures_mesh": 0.0, "parting_W1–F2_Å": 2.07, "forming_F2–Si7_Å": 1.95, "bonded": "W to 1 Si; Si to 5 Si"}, "after": {"eV_against_the_top_on_the_structures_mesh": -1.25, "parting_W1–F2_Å": 4.33, "forming_F2–Si7_Å": 1.62, "bonded": "W to 1 Si; Si to 3 Si"}}, "at_the_top": {"bonds_to_the_slab_Å": {"W1–Si(l)": [3.04], "Si7–Si(l)": [2.29, 2.42, 2.51, 2.64], "Si7–Si(s)": [2.88]}, "own_bonds_Å": {"W1–F2": 2.07, "W1–F3": 1.88, "W1–F4": 1.85, "W1–F5": 1.87, "W1–O6": 1.7, "F2–Si7": 1.95}, "bader_charge_e": -0.11, "bader_charges_e": {"W1": 2.9, "F2": -0.8, "F3": -0.62, "F4": -0.58, "F5": -0.63, "O6": -0.74, "Si7": 0.36}, "work_function_eV": {"the_layer_alone": 4.77, "with_it": 5.19}, "moment_of_the_cell_μB": 0.19, "wavenumbers_cm-1": "63i 20 29 54 63 85 141 170 186 198 229 236 248 257 290 329 345 616 639 671 989", "structure_Å": "W1 0.00 0.00 5.41; F2 -1.23 1.15 4.20; F3 -1.41 -1.23 5.36; F4 1.17 -1.21 6.17; F5 1.39 1.01 4.66; O6 -0.44 0.94 6.75; Si7 -2.08 0.95 2.46; Si(l) 0.51 -1.60 2.87; Si(s) -2.02 -0.23 -0.17; Si(l) -2.51 2.13 0.29; Si(l) -1.65 -1.24 1.94; Si(l) -4.36 1.40 1.80; Si(l) 0.18 1.22 1.13"}}, "notes": ["The equation's Si* is a further atom on the whole layer, which is often bound more weakly than the layer's own, and its coverage isn't the layer's. Handing the same piece to the layer's own atoms is another step, the plain splitting.", "WOF4* is taken as it lands from the gas, with no full bond from its W to the slab. A form with one may be much lower, and may be the one in which it lands on another face.", "The two faces' tops are bound in unlike ways, so their difference includes a change of path."], "doubts": ["Some of these results are doubtful; see the notes after them."], "notes_on_the_results": {"doubts": ["In rev-vdW-DF2 3 of 5 starts of WOF4* didn't stay as they were. The lowest of those moved an atom of the surface by 1.7 Å, 0.17 eV above the given state.", "The top moves an atom of the slab or the layer by 0.99 Å, so it doesn't simply lie on the face as that was cut."]}, "run_times": ["a search for a fragment's layers with the learned potential PET-MAD (113 atoms): 3,032 s on 16 vCPUs (AMD EPYC).", "anneals by molecular dynamics, and relaxations with a learned potential, and not DFT (102 atoms): 103 s on one shared H100.", "relaxations with a learned potential, and not DFT (102 atoms): 2 s on one shared H100.", "rev-vdW-DF2 relaxation of a slab in our DFT code, 5 runs (102 atoms): 54 to 295 s each on 16 vCPUs (AMD EPYC, Intel Xeon).", "rev-vdW-DF2 single point on a slab in our DFT code, with a search for lower electronic states, 4 runs (102 to 109 atoms): 35 to 670 s each on 16 vCPUs (AMD EPYC, Intel Xeon).", "a search for a fragment's poses with the learned potential PET-MAD (108 atoms): 1,060 s on 16 vCPUs (AMD EPYC).", "a search for a step's saddles with the learned potential PET-MAD, 2 runs (109 atoms): 2,380 to 3,565 s each on 16 vCPUs (Intel Xeon).", "rev-vdW-DF2 search for a saddle and its ends in our DFT code, with the learned potential PET-MAD choosing the steps, 2 runs (109 atoms): 1,221 to 2,156 s each on 16 vCPUs (AMD EPYC, Intel Xeon).", "r²SCAN+rVV10 single point on a slab in our DFT code, with a search for lower electronic states (102 atoms): 143 s on 16 vCPUs (AMD EPYC).", "optB88-vdW single point on a slab in our DFT code, with a search for lower electronic states (102 atoms): 178 s on 16 vCPUs (Intel Xeon).", "RPBE single point on a slab in our DFT code, with a search for lower electronic states (102 atoms): 34 s on 16 vCPUs (AMD EPYC).", "r²SCAN+rVV10 single point on a slab in our DFT code, with a search for lower electronic states (109 atoms): 425 s on 32 vCPUs (Intel Xeon).", "optB88-vdW single point on a slab in our DFT code, with a search for lower electronic states (109 atoms): 148 s on 32 vCPUs (AMD EPYC).", "RPBE single point on a slab in our DFT code, with a search for lower electronic states (109 atoms): 457 s on 32 vCPUs (Intel Xeon).", "rev-vdW-DF2 force constants of an adsorbate by finite differences in our DFT code, 2 runs (109 atoms): 380 to 1,280 s each on 16 vCPUs (Intel Xeon)."]}